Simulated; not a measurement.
{"what": "The least recoil energy that knocks S off a surface, as in sputtering and in the ion step of plasma atomic layer etching", "surface": "a monolayer of MoS₂, then modified (S replaced by 2 O: 8 in the cell, or 5.7 per nm²)", "kick": "It's given to the S atom, and not to the ligands that hang on it, along the outward normal.", "series": "Other records change the material, its ending, the modifier, its coverage, the kicked atoms or the angle.", "method": "Born–Oppenheimer molecular dynamics in plane-wave PAW DFT, with r²SCAN in VASP, a cutoff of 400 eV and no dipole correction. It has Γ alone, Gaussian smearing of 0.08 eV, whose free energy it follows, and the PAW files Mo, O and S.", "search": "The kicked atoms are given one common velocity, and the rest start still, at 0 K. Velocity Verlet moves them on VASP's forces, with no thermostat and a time step that keeps each move under about 0.1 Å. As bonds stretch, the electrons are solved again from spin-polarised starts, and a lower state is taken. A trial near the threshold then goes back to about where that state became the lower. The energy that it still gains is added to the outward motion of the kicked atoms and their ligands. A trial ends once the leading atom has turned back, or has come clear, with whatever it carries, by 2.5 Å more than the covalent radii's sum and at least 4 Å, or by 0.8 Å less once it's over the whole slab and pulled by under 0.2 eV/Å. One that does neither in 1.6 ps or 700 steps, or that nears the slab's next image, counts as not leaving. One that is clear counts as leaving if it has energy to spare. That is its kinetic energy along the normal, less the binding that remains and the numerical drift of the total energy, of which a hot molecule, or one with atoms that weren't kicked, is charged only its rise's share. The binding comes from the slab and the fragment calculated apart, each neutral and as it stands. Kicks are tried until one that takes it off and one that doesn't lie within 6%. That assumes that a stronger kick never does less, which can fail where the atom runs into others or can take them with it. Where that seemed likely, a weaker kick was tried too.", "limits": "This is one site and one direction, and counts only the first flight. What leaves is taken to be neutral, and the electrons stay in their lowest state that was found. Their total spin is free to change, which a real flight may be too quick for, and would then cost more. There are no vibrations, which would spread the threshold, and no spin–orbit coupling, which would lower it for a heavy open-shell atom. It isn't the ion energy at which sputtering begins, since an ion passes on only part of its energy, and that has to be turned outwards.", "check_against_measurements": "Three thresholds in r²SCAN were checked against electron-beam damage. A threshold's largest part is the energy to free an atom, which was checked by 24 elements' cohesive energies, without zero-point or spin–orbit terms. In r²SCAN those are a mean of 0.36 eV (6%) off, and the differences between elements 0.51 eV (25%), of which 94% have the right sign. The three thresholds meet the marks that were set beforehand, and those differences miss theirs, of 20%. Neither check has a surface of this sort, so it's unchecked.", "slab": "Mo₁₆O₁₆S₂₄, over 140 Å². The sheet has the bulk crystal's lattice, and hangs free. The modified layer is the lowest, in r²SCAN+rVV10 in our DFT code, of those that learned potentials proposed after 33,005 trial structures. A plasma leaves a layer that is less ordered, and often thicker. Its lattice is r²SCAN+rVV10's, from our DFT code. Its free atoms were relaxed in r²SCAN in VASP, to a largest force of 0.03 eV/Å.", "threshold_in_r²SCAN": {"eV": 3.27, "between_eV": [3.223, 3.328], "found": "where the spare energy vanishes, by interpolation", "the_S_leaves_just_above_it_as": "SO₃"}, "the_kicked_atoms": {"about": "In r²SCAN, before the kick. Bonds are judged by distance, up to 1.25 times the covalent radii's sum, but none is counted between a compound's cations, and only one for an H on a non-metal. Bader's charges scatter by about 0.1 e between like atoms.", "kicked_mass_Da": 32.1, "depth_of_the_S_under_the_highest_atom_Å": 0.71, "bonds_to_the_rest_Å": {"S–O": [1.42, 1.42, 1.51, 1.63]}, "in_the_way": "Going straight, a kicked S would pass 1.25 Å from O 50. They're 1.42 Å apart at rest, and their covalent radii sum to 1.71. That atom is carried off too.", "Bader_charges_e": {"the_kicked_S": 3.93, "mean_of_the_atoms_that_hold_it": {"O": -1.28}}, "the_slab's_gap_on_these_k_points_eV": 1.0}, "frozen_removal_energy": {"about": "The energy to take the kicked atoms far away with every atom frozen, theirs and the slab's, as single points on the r²SCAN structure. The slab and the free atoms are each neutral, and each the lowest that a few starting spins led to. The other methods start from r²SCAN's electronic states, and only rVV10 has long-range dispersion. Nothing relaxes, so it's more than a desorption energy.", "eV": {"r²SCAN": 14.97, "r²SCAN+rVV10": 15.1, "PBEsol": 15.89, "RPBE": 13.79, "HSE06": 15.69}, "the_methods": "agree that it costs energy", "spread_eV": 2.1, "spread_%_of_r²SCAN's": 14.1, "moments_in_r²SCAN_μB": {"free S": 2, "the slab that is left": 5.93}}, "trials_in_r²SCAN": [{"kick_eV": 2.74, "outcome": "SO₃ comes clear, but would fall back", "after_fs": 386, "steps_calculated": 142, "highest_rise_of_its_centre_with_any_ligands_still_near_it_Å": 1.92, "binding_that_remains_eV": 0.06, "spare_eV": -0.06, "drift_of_the_total_energy_%_of_the_kick": 36.6}, {"kick_eV": 3.122, "outcome": "SO₃ comes clear, but would fall back", "after_fs": 320, "steps_calculated": 120, "highest_rise_of_its_centre_with_any_ligands_still_near_it_Å": 1.85, "binding_that_remains_eV": 0.07, "spare_eV": -0.07, "drift_of_the_total_energy_%_of_the_kick": 25.7}, {"kick_eV": 3.223, "outcome": "SO₃ comes clear, but would fall back", "after_fs": 301, "steps_calculated": 113, "highest_rise_of_its_centre_with_any_ligands_still_near_it_Å": 1.86, "binding_that_remains_eV": 0.06, "spare_eV": -0.03, "drift_of_the_total_energy_%_of_the_kick": 22.7}, {"kick_eV": 3.328, "outcome": "SO₃ leaves", "after_fs": 268, "steps_calculated": 102, "highest_rise_of_its_centre_with_any_ligands_still_near_it_Å": 1.83, "binding_that_remains_eV": 0.05, "spare_eV": 0.04, "drift_of_the_total_energy_%_of_the_kick": 14.0}, {"kick_eV": 3.547, "outcome": "SO₃ leaves", "after_fs": 243, "steps_calculated": 94, "highest_rise_of_its_centre_with_any_ligands_still_near_it_Å": 1.96, "binding_that_remains_eV": 0.04, "drift_of_the_total_energy_%_of_the_kick": 12.2}, {"kick_eV": 4.03, "outcome": "SO₃ leaves", "after_fs": 131, "steps_calculated": 51, "highest_rise_of_its_centre_with_any_ligands_still_near_it_Å": 1.61, "spare_eV": 0.34, "drift_of_the_total_energy_%_of_the_kick": 5.1}, {"kick_eV": 5.203, "outcome": "SO₃ leaves", "after_fs": 108, "steps_calculated": 46, "highest_rise_of_its_centre_with_any_ligands_still_near_it_Å": 1.96, "binding_that_remains_eV": 0.05, "spare_eV": 1.1, "drift_of_the_total_energy_%_of_the_kick": 4.8}, {"kick_eV": 8.671, "outcome": "SO₃ leaves", "after_fs": 104, "steps_calculated": 55, "highest_rise_of_its_centre_with_any_ligands_still_near_it_Å": 2.82, "kinetic_energy_along_the_normal_eV": 2.69, "binding_that_remains_eV": 0.01, "spare_eV": 2.57, "gained_by_changes_of_spin_state_eV": 0.04, "drift_of_the_total_energy_%_of_the_kick": 2.3}, {"kick_eV": 12.75, "outcome": "SO₃ leaves", "after_fs": 92, "steps_calculated": 58, "highest_rise_of_its_centre_with_any_ligands_still_near_it_Å": 3.06, "kinetic_energy_along_the_normal_eV": 4.43, "binding_that_remains_eV": 0.03, "spare_eV": 4.34, "gained_by_changes_of_spin_state_eV": 0.62, "drift_of_the_total_energy_%_of_the_kick": 0.9}, {"kick_eV": 21.25, "outcome": "SO₂ leaves", "after_fs": 38, "steps_calculated": 34, "highest_rise_of_its_centre_with_any_ligands_still_near_it_Å": 2.01, "kinetic_energy_along_the_normal_eV": 9.5, "binding_that_remains_eV": 0.05, "spare_eV": 9.45, "gained_by_changes_of_spin_state_eV": 0.03, "drift_of_the_total_energy_%_of_the_kick": 0.1}], "the_slowest_flight_that_left": {"about": "In r²SCAN, after the kick of 3.328 eV. The rise, the kinetic energy and the pull are along the normal, for the centre of mass of the kicked atoms with any ligands that hung on them, less any that have broken away. Their moment is that within the PAW spheres, which hold only part of it.", "columns": ["fs", "rise_Å", "kinetic_energy_eV", "the_cell's_potential_energy_eV", "pull_back_eV_per_Å", "moment_μB"], "rows": [[31.34, 0.5, 0.58, 1.15, 2.11, 0.0], [91.58, 1.01, 0.04, 1.57, 3.19, 0.0], [222.41, 1.51, 2.33, -5.85, 0.0]], "as_SO₃_comes_clear": {"angle_from_the_normal_deg": 15, "kinetic_energy_of_its_sideways_motion_eV": 0.01, "kinetic_energy_of_its_rotation_and_vibration_eV": 1.61, "kinetic_energy_of_the_slab_eV": 0.71, "largest_move_of_an_atom_of_the_slab_Å": 1.08}}, "least_energy_of_a_particle_that_could_give_the_kick": {"about": "By the kinematics of one elastic head-on collision, from the r²SCAN threshold. They hold only for one direct hit from behind the atom, as by an electron that has crossed a thin foil, and aren't thresholds for a plasma's ions.", "an_ion_eV": {"He": 8.29, "Ne": 3.45, "Ar": 3.31, "Kr": 4.09, "Xe": 5.18}, "an_electron_keV": 45.7}, "tests_of_the_method": {"The frozen removal energy in r²SCAN on a shifted 2×2 mesh": {"eV": 14.94, "difference_eV": -0.02, "difference_%": -0.2}, "The frozen removal energy in r²SCAN with harder or semicore PAW files at 600 eV": {"eV": 14.94, "difference_eV": -0.02, "difference_%": -0.2}}, "structure": {"about": "In Å, with atoms counted from 0.", "cell": [[12.693, 0.0, 0.0], [-6.346, 10.992, 0.0], [0.0, 0.0, 19.1]], "symbols": ["S", "S", "S", "S", "S", "S", "S", "S", "S", "S", "S", "S", "S", "S", "S", "S", "Mo", "Mo", "Mo", "Mo", "Mo", "Mo", "Mo", "Mo", "S", "S", "S", "O", "O", "O", "O", "Mo", "Mo", "Mo", "Mo", "Mo", "Mo", "Mo", "Mo", "S", "S", "O", "S", "O", "O", "O", "S", "O", "S", "O", "O", "O", "O", "O", "O", "O"], "positions": [[1.559, 0.967, 1.941], [0.019, 3.637, 1.986], [-1.565, 6.365, 1.919], [-3.201, 9.148, 1.993], [4.755, 0.929, 1.816], [3.13, 3.718, 2.057], [1.683, 6.475, 2.303], [0.012, 9.076, 2.02], [7.958, 0.904, 1.862], [6.311, 3.68, 1.974], [4.72, 6.454, 1.998], [3.2, 9.103, 1.994], [11.192, 0.993, 2.238], [9.535, 3.615, 1.883], [7.922, 6.42, 1.99], [6.308, 9.202, 2.069], [0.17, 1.902, 3.729], [-1.63, 4.543, 3.478], [-3.137, 7.272, 3.523], [-4.744, 10.145, 3.556], [3.228, 1.784, 3.466], [1.469, 4.545, 3.66], [-0.132, 7.244, 3.643], [-1.577, 10.139, 3.479], [1.629, 6.449, 6.439], [-3.128, 9.189, 5.085], [3.178, 3.585, 5.12], [-0.079, 3.708, 4.652], [-0.286, 1.467, 5.713], [1.792, 0.926, 4.616], [0.857, 6.026, 5.071], [3.334, 7.407, 3.777], [1.606, 10.104, 3.494], [-0.019, 12.76, 3.428], [-1.573, 15.613, 3.576], [6.344, 7.304, 3.562], [4.651, 10.074, 3.631], [3.037, 12.841, 3.548], [1.639, 15.519, 3.497], [4.746, 12.08, 6.355], [6.328, 9.184, 5.139], [1.483, 11.924, 4.566], [7.981, 6.342, 5.098], [3.161, 14.638, 4.59], [3.142, 9.256, 4.659], [2.823, 7.087, 5.778], [-0.005, 9.237, 5.089], [4.894, 10.916, 7.152], [0.047, 14.557, 5.073], [0.805, 7.392, 7.106], [1.967, 5.245, 7.109], [4.784, 0.913, 4.545], [4.907, 6.399, 4.675], [4.022, 13.191, 6.853], [4.0, 11.625, 4.987], [-1.691, 6.318, 4.63]], "held_atoms": [], "kicked_atoms": [24], "direction_of_the_kick": [0, 0, 1], "moves_of_over_0.2_Å_by_the_end_of_the_trial_at_3.328_eV": {"S 0": [-0.07, -0.1, 0.25], "S 3": [-0.15, 0.0, 0.27], "S 6": [-0.06, -0.01, -0.55], "S 8": [0.06, 0.07, 0.19], "S 9": [0.15, -0.01, 0.18], "S 12": [-0.07, 0.03, 0.25], "S 13": [-0.04, -0.02, 0.23], "S 14": [0.01, -0.07, 0.25], "S 15": [0.01, 0.02, 0.24], "Mo 18": [0.0, -0.01, 0.21], "Mo 19": [-0.08, -0.01, 0.35], "Mo 21": [0.07, 0.12, -0.25], "Mo 22": [0.12, -0.02, -0.22], "S 24": [0.58, 0.28, 2.43], "S 25": [0.03, -0.03, 0.24], "O 27": [0.16, 0.21, -0.04], "O 28": [-0.23, 0.35, 0.16], "O 29": [-0.05, 0.08, 0.25], "O 30": [0.82, 0.43, -0.56], "Mo 31": [-0.23, -0.12, -0.35], "Mo 33": [0.03, 0.0, 0.2], "Mo 37": [0.0, 0.0, 0.31], "Mo 38": [0.04, 0.02, 0.3], "S 39": [-0.06, -0.01, 0.2], "S 40": [-0.15, -0.12, 0.22], "S 42": [-0.03, 0.03, 0.25], "O 43": [0.13, 0.04, 0.21], "O 44": [-0.14, -0.25, -0.06], "O 45": [-0.54, -0.31, 4.48], "O 47": [0.27, 0.04, 0.15], "S 48": [-0.12, 0.07, 0.14], "O 49": [0.75, 0.42, 1.21], "O 50": [0.63, 0.25, 1.25], "O 52": [-0.29, -0.03, -0.1], "O 53": [-0.27, -0.24, 0.32], "O 54": [-0.03, -0.13, 0.25]}}, "run_times": ["r²SCAN relaxation in VASP (56 atoms): 1,027 s on 16 vCPUs (AMD EPYC).", "single point in VASP (r²SCAN), 16 runs (52 to 56 atoms): 101 to 1,192 s each on 16 vCPUs (AMD EPYC, Intel Xeon).", "single points of a free atom or molecule in VASP, in several spin states (r²SCAN), 12 runs (1 to 4 atoms): 41 to 117 s each on 16 vCPUs (AMD EPYC, Intel Xeon).", "a leg of a r²SCAN trajectory in VASP, 25 runs (56 atoms): 221 to 5,329 s each on 16 vCPUs (AMD EPYC, Intel Xeon).", "single points in VASP (r²SCAN, r²SCAN+rVV10, PBEsol, RPBE), 2 runs (55 to 56 atoms): 144 to 443 s each on 16 vCPUs (AMD EPYC, Intel Xeon).", "single points of a free atom or molecule in VASP, in several spin states (r²SCAN, r²SCAN+rVV10, PBEsol, RPBE) (1 atoms): 101 s on 16 vCPUs (AMD EPYC).", "r²SCAN single point in VASP, with Bader's charges by critic2 (56 atoms): 128 s on 16 vCPUs (AMD EPYC).", "single points in VASP (r²SCAN, HSE06), 2 runs (55 to 56 atoms): 515 to 3,360 s each on 16 vCPUs (AMD EPYC).", "single points of a free atom or molecule in VASP, in several spin states (r²SCAN, HSE06) (1 atoms): 87 s on 16 vCPUs (AMD EPYC)."]}